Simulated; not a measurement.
{"formula": "ZnNiTiO4", "space_group": "Imma", "property": "band gap", "method": {"name": "HSE06, without phonons or spin–orbit coupling", "program": "dft", "known_error": "In our tests on 44 magnetic insulators of 3d metals, HSE06 missed the measured gap, mostly an edge of absorption, by 0.7 eV on average, and was usually too wide."}, "notes": ["Whether the gap is direct is judged in the zone of the magnetic cell, which is twice as large as the crystal's primitive cell and folds its bands.", "Excitations within a partly filled d shell can absorb light far below this gap.", "The remaining notes are on the crystal's structure and ground state.", "r²SCAN+U can choose the wrong magnetic order, or give one to a crystal that really has none."], "values": {"band_gap_eV": 2.94, "gap_type": "indirect", "least_direct_gap_eV": 2.98, "sizes_of_the_largest_moments_within_atomic_spheres_μB": {"Ni": 1.69}}, "structure": {"cell": {"a": 5.895, "b": 5.98, "c": 8.424}, "sites": [["Zn", "4e", 0, 0.25, 0.6353], ["Ni", "4c", 0.25, 0.25, 0.25], ["Ti", "4a", 0, 0, 0], ["O", "8h", 0, 0.0142, 0.2296], ["O", "8i", 0.224, 0.25, 0.0005]], "relaxed_in": "r²SCAN+U (U = 2.4 eV on Ni and 1.4 eV on Ti)", "starting_structure": "a calculated one from the Alexandria database"}, "ground_state": {"method": "r²SCAN+U", "program": "dft", "energy_above_hull_meV_per_atom": 18, "band_gap_eV": 1.94, "magnetic_order": "antiferromagnetic"}, "notes_on_the_results": {"notes": ["The remaining notes are on the crystal's structure and ground state.", "The crystal lies 18 meV per atom above another structure of this formula, one built by analogy with a form of ZnNiGeO₄, in space group P4_122."]}, "run_times": {"this_property": ["HSE06 single point with band energies (28 atoms, 24 k-points, bands at 3 k-points, spin-polarised): 88 s on 16 vCPUs (AMD EPYC)."]}}